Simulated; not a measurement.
{"formula": "CaZn4Ge2", "space_group": "P2/m", "property": "orbital make-up of the electronic states", "method": {"name": "r²SCAN, with Löwdin's projections of the states", "program": "our DFT code", "known_error": "In our tests on 61 crystals, our DFT code and VASP agreed within 0.05 eV on a centre and 1 point on a share nine times in ten, but another choice of orbitals often changes a share by 10 to 60% of itself, and typically moves a centre by 0.1 eV, or by 0.3 for an early metal's d and 0.7 for a metal's p."}, "notes": ["Our DFT code projects the states on free atoms' orbitals, made orthogonal by Löwdin's method, and our own script averages over energy, so counts and shares are approximate.", "A shell's centre is the mean energy of the middle 80% of its filled states, over all its element's atoms, and its marks are the means around their 10% and 90% points. Its count includes its share of the bonds, so a formally empty shell has one too.", "In our tests against measurement (in arXiv:1505.05245 and arXiv:2007.11150), r²SCAN put the d states of Zn and Cd 1.6 to 3.2 eV too high.", "Energies are from the Fermi level, and states are counted down to −17 eV. A shell may have gaps between its marks, so its centre is a mean and needn't be a level. Weight in a distant band can pull a mark far out, and the centre too.", "Densities of states are of both spins, and are converged to about 5%, except beside narrow peaks and in dips. Those at the Fermi level are averaged over about 0.1 eV, so beside a steep edge they take in its tail.", "The empty d shell of Ca is projected on for the shares, and not for the counts.", "The d shell of Ca is wide enough to take in part of the neighbours' states, so its weight at the Fermi level can be too high."], "caution": "Some of these results are doubtful; see the notes after them.", "structure": {"cell": {"a": 4.093, "b": 4.073, "c": 7.706, "beta": 105.23}, "sites": [["Ca", "1a", 0, 0, 0], ["Zn", "2m", 0.3067, 0, 0.6136], ["Zn", "2n", 0.1857, 0.5, 0.3737], ["Ge", "2n", 0.4138, 0.5, 0.827]], "relaxed_in": "r²SCAN", "starting_structure": "a calculated one from the Alexandria database"}, "values": {"filled_shells": {"Zn 3d": {"electrons_per_atom": 10.0, "centre_eV": -7.99, "lower_mark_eV": -8.5, "upper_mark_eV": -7.5}, "Ge 4s": {"electrons_per_atom": 1.7, "centre_eV": -8.95, "lower_mark_eV": -11.2, "upper_mark_eV": -3.2}, "Ge 4p": {"electrons_per_atom": 3.9, "centre_eV": -3.37, "lower_mark_eV": -7.5, "upper_mark_eV": -1.0}}, "states_at_the_fermi_level_per_eV_per_atom": 0.2, "mean_states_per_eV_per_atom_in_ranges_from_the_fermi_level": {"−1.5 to 0 eV": 0.26, "−0.3 to 0 eV": 0.2, "0 to 0.3 eV": 0.2, "0 to 1.5 eV": 0.27}, "shares_at_the_fermi_level_percent": {"Ge 4p": 36, "Ca 3d": 14, "Ge 4s": 6, "Zn 3d": 2, "the rest": 42}, "states_at_the_fermi_level_per_eV_per_atom_of_its_element": {"Ca 3d": 0.2, "Zn 3d": 0.007, "Ge 4s": 0.042, "Ge 4p": 0.25}}, "ground_state": {"method": "r²SCAN", "program": "our DFT code", "energy_above_hull_meV_per_atom": 58, "magnetic_order": "none"}, "notes_on_the_results": {"notes": ["Within 1.5 eV of the Fermi level the density of states, per eV and atom and averaged over about 0.1 eV, is highest (0.40) at the upper end of that range. Within 1.5 eV of the Fermi level it is lowest (0.19) at +0.10 eV.", "The rest of the states lies in shells that aren't named, such as most elements' outer s, or in no orbital, as between the atoms. At the Fermi level it is so large that the named shells are a poor description. Most metals' empty p shells aren't projected on, so their neighbours' counts and shares take in part of that weight.", "The remaining notes are on the crystal's structure and ground state.", "The crystal's structure is within 0.1 Å of space group Cmmm."]}, "run_times": {"this_property": ["Our DFT code, r²SCAN single point with density of states, 2 runs (7 atoms, 405 k-points, 2,448-point k-mesh for the density of states): 25 to 28 s each on 16 vCPUs (AMD EPYC).", "Of these, the runs added for the analysis of the shells (methods run: r²SCAN) used 6.7 vCPU-minutes.", "Of these, the runs added for the analysis of the Fermi level (methods run: r²SCAN) used 7.5 vCPU-minutes.", "A calculation may also rest on runs that weren't added for it."]}}